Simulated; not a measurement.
{"formula": "NbI5", "space_group": "P2_1/c", "property": "Bader charges", "method": {"name": "r²SCAN+rVV10, with Bader's analysis of the density", "program": "our DFT code", "known_error": "In our tests on over 100 crystals, our DFT code's and VASP's mean charges of an element differed by 0.01 e in the median, and by about 0.3 e at most, in perchlorates, where our DFT code's match a calculation with all the electrons."}, "notes": ["Sites are numbered by element in the order of the structure's list, and are given only where an element's atoms differ by 0.05 e or more.", "A Bader charge is not an oxidation state: in a salt it's usually smaller, and in an alloy it also counts how the atoms share the space.", "Our own script averages the atoms' charges, and gives any maximum of the density on a bond between two like atoms of a non-metal or metalloid to those atoms.", "The values leave out spin–orbit coupling.", "The remaining notes are on the crystal's structure and ground state.", "With spin–orbit coupling a gap in r²SCAN+rVV10 is usually too narrow, so it needn't be nearer the real one than the gap without."], "caution": "The crystal's structure or ground state is in some doubt; see the notes after the results.", "values": {"mean_charges_e": {"Nb": 1.73, "I": -0.35}, "charges_of_unlike_sites_e": {"I1": -0.44, "I2": -0.33, "I3": -0.34, "I4": -0.33, "I5": -0.3}, "mean_basin_volumes_Å3": {"Nb": 14.5, "I": 42.6}}, "structure": {"cell": {"a": 10.616, "b": 6.436, "c": 14.05, "beta": 108.76}, "sites": [["Nb", "4e", 0.2179, 0.0058, 0.3071], ["I", "4e", -0.0001, 0.2422, 0.3348], ["I", "4e", 0.1921, 0.2337, 0.1408], ["I", "4e", 0.1921, 0.7401, 0.9559], ["I", "4e", 0.3902, 0.7545, 0.7659], ["I", "4e", 0.3944, 0.2457, 0.9306]], "relaxed_in": "r²SCAN+rVV10", "starting_structure": "a calculated one from the Materials Project"}, "ground_state": {"method": "r²SCAN+rVV10", "program": "our DFT code", "energy_above_hull_meV_per_atom": 13, "magnetic_order": "none"}, "notes_on_the_results": {"notes": ["The remaining notes are on the crystal's structure and ground state.", "The crystal lies 13 meV per atom above another structure of this formula, a measured one (COD 7221145) in space group P-1.", "The ground state's band edges weren't searched for again with spin–orbit coupling, so its gap with that may be too wide.", "At its size, the gap in r²SCAN+rVV10 is typically 20 to 40% too narrow, by our tests, and can be under half the real one."]}, "run_times": {"this_property": ["Our DFT code, r²SCAN+rVV10 single point with Bader charges (24 atoms, 50 k-points): 60 s on 16 vCPUs (Intel Xeon)."]}}